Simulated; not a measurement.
{"formula": "CaCo2(P2O7)2", "space_group": "P1", "property": "Bader charges", "method": {"name": "r²SCAN+U (U = 2.3 eV on Co), with Bader's analysis of the density", "program": "our DFT code", "known_error": "In our tests on over 100 crystals, our DFT code's and VASP's mean charges of an element differed by 0.01 e in the median, and by about 0.3 e at most, in perchlorates, where our DFT code's match a calculation with all the electrons."}, "notes": ["Sites are numbered by element in the order of the structure's list, and are given only where an element's atoms differ by 0.05 e or more.", "A Bader charge is not an oxidation state: in a salt it's usually smaller, and in an alloy it also counts how the atoms share the space.", "Our own script averages the atoms' charges, and gives any maximum of the density on a bond between two like atoms of a non-metal or metalloid to those atoms.", "The remaining notes are on the crystal's structure and ground state.", "In our tests on oxides, the gap in r²SCAN with a U missed measured ones by 0.5 eV on average, and was about as often too wide as too narrow.", "r²SCAN+U can choose the wrong magnetic order, or give one to a crystal that really has none."], "caution": "The crystal's structure or ground state is in some doubt; see the notes after the results.", "values": {"mean_charges_e": {"Ca": 1.67, "Co": 1.87, "P": 3.89, "O": -1.5}, "charges_of_unlike_sites_e": {"O1": -1.62, "O2": -1.49, "O3": -1.45, "O4": -1.49, "O5": -1.5, "O6": -1.48, "O7": -1.45, "O8": -1.46, "O9": -1.43, "O10": -1.62, "O11": -1.51, "O12": -1.51, "O13": -1.43, "O14": -1.54}, "mean_basin_volumes_Å3": {"Ca": 12.2, "Co": 7.8, "P": 2.7, "O": 14.7}}, "structure": {"cell": {"a": 6.343, "b": 6.25, "c": 6.965, "alpha": 65.37, "beta": 86.14, "gamma": 81.7}, "sites": [["Ca", "1a", 0.0619, -0.0719, 0.0887], ["Co", "1a", 0.217, 0.2032, 0.3992], ["Co", "1a", 0.516, 0.3559, 0.9697], ["P", "1a", 0.0019, 0.486, 0.9307], ["P", "1a", 0.2705, 0.6196, 0.5316], ["P", "1a", 0.4827, 0.9333, 0.824], ["P", "1a", 0.7379, 0.0659, 0.4154], ["O", "1a", 0.0748, 0.5933, 0.6907], ["O", "1a", 0.1985, 0.3164, 0.058], ["O", "1a", 0.2155, 0.52, 0.3764], ["O", "1a", 0.2652, 0.8855, 0.3949], ["O", "1a", 0.2708, 0.0621, 0.7134], ["O", "1a", 0.4702, 0.4988, 0.6566], ["O", "1a", 0.4617, 0.6731, 0.9603], ["O", "1a", 0.5372, 0.2279, 0.297], ["O", "1a", 0.5398, 0.0475, 0.9656], ["O", "1a", 0.662, 0.943, 0.6563], ["O", "1a", 0.8134, 0.8773, 0.341], ["O", "1a", 0.8373, 0.3243, 0.9463], ["O", "1a", 0.9136, 0.2076, 0.4192], ["O", "1a", 0.9303, 0.6832, -0.0064]], "relaxed_in": "r²SCAN+U (U = 2.3 eV on Co)", "starting_structure": "a calculated one from the Materials Project"}, "ground_state": {"method": "r²SCAN+U", "program": "our DFT code", "energy_above_hull_meV_per_atom": 49, "magnetic_order": "antiferromagnetic"}, "notes_on_the_results": {"notes": ["The remaining notes are on the crystal's structure and ground state.", "The crystal's relaxation moved far from the starting structure.", "In r²SCAN+U, a start with all its Co switched from high to low spin relaxes to about 268 meV per switched Co above the ground state. A start with 1 of a cell's 2 Co atoms switched from high to low spin relaxes to about 268 meV per switched Co above the ground state, with its net moment held. Any remaining spins were started parallel, so each figure includes whatever that costs against their best order. The balance between spin states depends strongly on the U, so the real crystal may be in another."]}, "run_times": {"this_property": ["Our DFT code, r²SCAN+U single point with Bader charges (42 atoms, 90 k-points, spin-polarised): 2.6 min on 16 vCPUs (AMD EPYC)."]}}